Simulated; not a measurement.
{"material": "amorphous SiO₂/largely crystalline HfO₂ with an oxide layer of 50% Cs and 50% Te", "family": "dipole layers between amorphous silica and largely crystalline hafnia", "design": {"dopant": "Te", "codopant": "Cs", "share": 50}, "added_cations_1e14_per_cm2": {"Cs": 3.63, "Te": 3.63}, "method": "Learned potentials made this structure. NEP89 quenched the two films, and PET-MAD relaxed them, and then, with every mass set to 25 u, melted the middle of the stack at 5000 K, held it at 3200 K for 4.5 ps, cooled it to 1400 K in 9 ps and then to 100 K, and relaxed it. r²SCAN at 500 eV (PAW, Γ point, dipole correction) then relaxed it for up to 12 steps, towards 0.12 eV/Å. Atoms tagged 0 stayed where the potentials put them, and those tagged 2 moved as one body. The undoped stacks' and crystalline oxides' values were calculated beforehand in the DFT code, with the same PAW files. A threshold shift is the vacuum step of a blank, which is the same stack with a layer of HfO₂, less this stack's.", "check_against_measurements": "This method missed its check: for six elements, differences between mean shifts were 0.32 V off, where 0.25 was allowed and predicting no change gives 0.44. That supports a large change's direction, and not its size. The other quantities are unchecked. No measured shift was compared for Cs. No measured shift was compared for Te.", "limits": "There is no silicon channel, gate metal or fixed charge, and the layer was put at the interface by hand. The potentials have no explicit long-range electrostatics. PET-MAD's energies favour large dipoles more than r²SCAN's do, so it probably exaggerates differences between layers. The slab's free faces can set its gap. The melt's height is fixed by an assumed volume for each oxide, which the added thickness mostly repeats.", "note": "This is one small glass. Its step scatters from glass to glass by 0.6 to 1.2 V, depending on the layer, so only the mean of many is a prediction. A state's shares are as the DFT code divides it among the atoms, and another division would give other shares.", "zero_of_the_shifts": "The blank only adds HfO₂ to HfO₂, which should shift nothing, yet its vacuum step lies 0.26 ± 0.05 V from that of the stack with no layer, for an unknown cause. So the zero of these shifts is unsure by about that much, and those from the blank were mostly more negative than the measured ones.", "threshold_shift_of_all_cells_V": {"mean": -1.445, "standard_error": 0.093, "cells": 127, "mean_from_the_stack_with_no_layer": -1.183}, "r2SCAN": {"vacuum_step_hafnia_less_silica_eV": 0.213, "slab_gap_eV": 2.516, "highest_filled_state_shares": {"O": 0.75, "Si": 0.0, "Hf": 0.06, "Te": 0.18, "Cs": 0.0}, "lowest_empty_state_shares": {"O": 0.41, "Si": 0.0, "Hf": 0.04, "Te": 0.53, "Cs": 0.02}, "threshold_shift_V": -2.042, "largest_force_left_eV_per_angstrom": 0.08, "dopants": {"Cs": {"effective_coordination_number": 5.47, "oxygen_bond_angstrom": 3.139, "share_of_its_oxygens_on_Si": 0.61, "share_of_its_oxygens_on_Hf": 0.35}, "Te": {"effective_coordination_number": 3.57, "oxygen_bond_angstrom": 1.953, "share_of_its_oxygens_on_Si": 0.14, "share_of_its_oxygens_on_Hf": 0.71}}, "Si_O_Si_bridges": 46, "oxygens_on_one_Si": 4, "O_O_bonds": 0}, "structure_from_the_learned_potentials": {"cell_angstrom": [10.5, 10.5, 30.0], "elements": "O O Si O O Si O O O O Si Si O Si O O Si Si Si O Si O O O Si Si O O O O Si Si O O O O Si O O O O O Si O Si Si O Si O O O O Si O O O O O O O O Si O Si Si Si O O Si O O O O O Hf O O O O O O Hf Hf Hf Hf O Hf Hf O O O O O O O Hf O Hf O O O O O O Hf O Hf Hf O O Hf O Hf O O O O O Hf Hf Hf O O Hf O O O Hf O O O Hf Hf O O Hf O O O O Hf Hf O O Te Cs O Cs Cs O O Te O O O O O Te Te O O Cs", "tags": "100111001101111001110010100101000110100000010100001100010110011111110101211221212111122111112222212112211222112221221111111122221112212212112222111111111111111111", "positions_angstrom": [[9.324, 3.874, 11.832], [4.109, 6.675, 7.232], [1.584, 4.051, 7.755], [9.043, 9.13, 11.902], [9.498, 6.53, 10.932], [1.888, 3.067, 10.372], [2.352, 7.379, 5.479], [8.678, 5.124, 7.372], [3.028, 2.047, 9.849], [8.786, 3.222, 9.427], [1.629, 8.667, 6.199], [8.644, 5.378, 11.68], [0.636, 7.769, 12.747], [1.79, 8.624, 9.421], [6.622, 10.201, 11.969], [1.655, 8.47, 7.826], [7.398, 9.168, 8.288], [3.924, 7.369, 11.338], [8.065, 10.211, 11.211], [4.114, 3.505, 13.349], [3.836, 0.393, 6.057], [2.869, 3.189, 7.287], [3.549, 6.1, 12.364], [0.127, 3.354, 7.591], [3.728, 4.463, 12.109], [7.943, 5.652, 6.008], [7.91, 9.407, 5.188], [0.369, 8.56, 10.156], [6.96, 10.434, 7.368], [2.815, 7.58, 10.167], [5.672, 6.67, 7.652], [6.789, 10.482, 5.747], [5.194, 10.15, 5.507], [2.366, 10.13, 9.611], [4.255, 8.834, 12.008], [5.534, 3.272, 6.413], [10.177, 7.928, 11.521], [0.074, 8.82, 5.711], [6.182, 8.06, 8.348], [6.534, 6.389, 6.32], [7.602, 4.289, 5.136], [2.514, 9.981, 5.805], [3.943, 3.288, 6.058], [4.865, 0.117, 10.06], [9.007, 8.393, 5.914], [5.033, 10.253, 11.639], [3.984, 0.674, 7.662], [2.973, 6.073, 6.226], [8.116, 2.613, 7.039], [3.692, 1.853, 5.303], [0.496, 2.254, 10.612], [1.715, 4.287, 9.341], [9.042, 3.619, 7.887], [3.614, 4.779, 5.404], [7.008, 1.477, 5.103], [5.326, 6.887, 10.687], [8.846, 6.849, 5.361], [2.276, 3.819, 11.741], [7.264, 5.118, 10.888], [8.65, 8.45, 7.512], [5.913, 5.393, 8.62], [3.567, 0.643, 9.228], [8.692, 1.244, 11.283], [9.416, 2.625, 10.786], [4.193, 1.901, 13.794], [5.834, 5.41, 10.245], [6.412, 4.136, 14.168], [4.764, 4.34, 10.854], [7.038, 2.917, 5.873], [7.835, 9.752, 9.695], [1.665, 5.462, 6.977], [4.328, 0.956, 12.444], [0.473, 6.039, 24.891], [9.352, 6.241, 21.183], [0.024, 6.129, 19.51], [8.113, 7.78, 22.882], [5.393, 0.785, 23.077], [1.257, 0.764, 18.879], [8.158, 2.528, 24.836], [1.24, 7.829, 19.08], [0.468, 2.539, 24.896], [5.315, 0.679, 20.607], [2.795, 7.897, 20.655], [8.27, 4.292, 17.493], [7.854, 7.821, 20.782], [0.466, 9.541, 24.897], [6.865, 4.279, 24.464], [0.13, 9.578, 19.384], [9.276, 2.554, 21.198], [3.835, 4.982, 18.876], [9.748, 9.239, 17.212], [1.636, 6.098, 20.858], [8.113, 4.277, 22.878], [8.157, 9.525, 24.842], [5.392, 4.284, 23.074], [1.615, 7.79, 24.468], [0.143, 0.787, 23.08], [2.489, 0.896, 20.65], [2.863, 7.796, 22.881], [4.132, 2.189, 21.287], [7.024, 6.038, 16.764], [8.113, 0.776, 22.884], [5.392, 7.788, 23.076], [6.796, 2.155, 20.539], [10.494, 2.546, 19.22], [0.14, 7.789, 23.081], [4.277, 2.535, 23.363], [6.864, 7.78, 24.467], [6.775, 6.058, 21.031], [6.81, 7.596, 18.93], [1.613, 0.789, 24.471], [8.162, 6.024, 24.837], [9.528, 2.534, 23.365], [6.693, 4.525, 18.982], [5.716, 2.533, 24.891], [2.909, 9.541, 24.841], [9.548, 6.054, 17.608], [1.19, 4.401, 19.031], [7.665, 4.14, 20.741], [5.341, 6.186, 19.496], [8.234, 7.53, 17.501], [9.23, 7.94, 19.29], [4.096, 9.652, 21.3], [8.301, 0.771, 20.824], [2.864, 4.287, 22.878], [2.914, 6.04, 24.832], [2.911, 2.542, 24.84], [9.53, 6.033, 23.365], [4.132, 6.116, 21.211], [8.636, 4.664, 15.39], [8.172, 8.181, 15.485], [9.526, 9.536, 23.368], [6.862, 0.78, 24.468], [6.865, 9.797, 20.643], [5.72, 6.033, 24.888], [4.281, 6.036, 23.359], [1.547, 9.596, 20.854], [0.142, 4.284, 23.08], [9.17, 4.306, 19.453], [1.407, 2.517, 20.758], [1.618, 4.287, 24.466], [4.276, 9.537, 23.366], [5.715, 9.532, 24.894], [2.863, 0.794, 22.884], [9.217, 9.765, 15.455], [1.349, 0.121, 12.727], [9.404, 9.516, 21.209], [3.314, 9.442, 16.951], [0.857, 5.441, 14.507], [9.297, 0.76, 19.154], [4.094, 7.766, 19.207], [7.314, 2.483, 14.871], [7.839, 0.443, 15.775], [5.608, 1.647, 14.613], [9.776, 2.977, 17.397], [8.469, 5.979, 13.153], [4.011, 0.72, 19.186], [2.705, 4.5, 20.419], [7.238, 5.788, 14.694], [6.931, 2.92, 16.637], [2.985, 1.438, 14.674], [3.879, 2.819, 17.103]]}, "structure_after_r2SCAN": {"cell_angstrom": [10.5, 10.5, 30.0], "elements": "O O Si O O Si O O O O Si Si O Si O O Si Si Si O Si O O O Si Si O O O O Si Si O O O O Si O O O O O Si O Si Si O Si O O O O Si O O O O O O O O Si O Si Si Si O O Si O O O O O Hf O O O O O O Hf Hf Hf Hf O Hf Hf O O O O O O O Hf O Hf O O O O O O Hf O Hf Hf O O Hf O Hf O O O O O Hf Hf Hf O O Hf O O O Hf O O O Hf Hf O O Hf O O O O Hf Hf O O Te Cs O Cs Cs O O Te O O O O O Te Te O O Cs", "tags": "100111001101111001110010100101000110100000010100001100010110011111110101211221212111122111112222212112211222112221221111111122221112212212112222111111111111111111", "positions_angstrom": [[9.305, 3.874, 11.869], [4.109, 6.675, 7.232], [1.584, 4.051, 7.755], [9.13, 9.172, 11.89], [9.511, 6.536, 11.172], [1.923, 3.118, 10.404], [2.352, 7.379, 5.479], [8.678, 5.124, 7.372], [3.033, 2.09, 9.841], [8.822, 3.229, 9.429], [1.629, 8.667, 6.199], [8.584, 5.373, 11.818], [0.736, 7.855, 12.798], [1.834, 8.638, 9.424], [6.697, 10.208, 11.986], [1.655, 8.47, 7.826], [7.398, 9.168, 8.288], [4.013, 7.465, 11.346], [8.122, 10.221, 11.205], [4.369, 3.673, 13.304], [3.836, 0.393, 6.057], [2.869, 3.189, 7.287], [3.597, 6.192, 12.341], [0.127, 3.354, 7.591], [3.809, 4.564, 12.097], [7.943, 5.652, 6.008], [7.91, 9.407, 5.188], [0.432, 8.47, 10.171], [6.96, 10.434, 7.368], [2.938, 7.661, 10.14], [5.672, 6.67, 7.652], [6.789, 10.482, 5.747], [5.194, 10.15, 5.507], [2.368, 10.162, 9.595], [4.312, 8.922, 12.057], [5.534, 3.272, 6.413], [10.249, 7.952, 11.589], [0.074, 8.82, 5.711], [6.182, 8.06, 8.348], [6.534, 6.389, 6.32], [7.602, 4.289, 5.136], [2.514, 9.981, 5.805], [3.943, 3.288, 6.058], [4.843, 0.248, 10.189], [9.007, 8.393, 5.914], [5.1, 10.359, 11.761], [3.984, 0.674, 7.662], [2.973, 6.073, 6.226], [8.116, 2.613, 7.039], [3.692, 1.853, 5.303], [0.534, 2.315, 10.675], [1.726, 4.311, 9.341], [9.042, 3.619, 7.887], [3.614, 4.779, 5.404], [7.008, 1.477, 5.103], [5.421, 6.96, 10.715], [8.846, 6.849, 5.361], [2.374, 3.857, 11.766], [7.318, 5.149, 10.838], [8.65, 8.45, 7.512], [5.913, 5.393, 8.62], [3.578, 0.678, 9.253], [8.728, 1.254, 11.249], [9.439, 2.654, 10.806], [4.308, 2.152, 13.966], [5.884, 5.472, 10.244], [6.126, 4.862, 14.983], [4.783, 4.424, 10.806], [7.038, 2.917, 5.873], [7.846, 9.74, 9.696], [1.665, 5.462, 6.977], [4.557, 1.025, 12.742], [0.463, 6.81, 25.343], [9.342, 6.979, 21.614], [0.02, 6.879, 19.949], [8.103, 8.552, 23.334], [5.383, 1.556, 23.529], [1.257, 1.497, 19.338], [8.148, 3.3, 25.288], [1.227, 8.588, 19.534], [0.458, 3.31, 25.348], [5.313, 1.46, 21.011], [2.8, 8.652, 21.104], [8.296, 5.001, 17.933], [7.842, 8.596, 21.221], [0.456, 10.313, 25.349], [6.856, 5.051, 24.916], [0.126, 10.325, 19.865], [9.278, 3.317, 21.646], [3.862, 5.683, 19.308], [9.735, 10.014, 17.679], [1.648, 6.838, 21.266], [8.103, 5.049, 23.33], [8.148, 10.297, 25.294], [5.382, 5.056, 23.526], [1.605, 8.562, 24.92], [0.133, 1.558, 23.532], [2.496, 1.637, 21.101], [2.853, 8.567, 23.333], [4.128, 2.925, 21.735], [7.053, 6.771, 17.034], [8.103, 1.548, 23.336], [5.382, 8.559, 23.528], [6.805, 2.936, 20.976], [10.494, 3.276, 19.689], [0.131, 8.561, 23.533], [4.267, 3.307, 23.815], [6.854, 8.552, 24.919], [6.771, 6.831, 21.466], [6.798, 8.324, 19.311], [1.603, 1.561, 24.923], [8.152, 6.796, 25.289], [9.519, 3.306, 23.817], [6.742, 5.312, 19.395], [5.706, 3.304, 25.343], [2.899, 10.312, 25.293], [9.513, 6.778, 18.041], [1.207, 5.144, 19.46], [7.689, 4.92, 21.187], [5.326, 6.945, 19.946], [8.224, 8.27, 17.91], [9.211, 8.68, 19.712], [4.083, 10.436, 21.728], [8.293, 1.537, 21.286], [2.854, 5.059, 23.33], [2.904, 6.811, 25.284], [2.901, 3.314, 25.292], [9.521, 6.805, 23.817], [4.135, 6.921, 21.651], [8.672, 5.283, 15.782], [8.179, 9.016, 15.911], [9.517, 10.308, 23.82], [6.852, 1.551, 24.92], [6.864, 10.554, 21.065], [5.71, 6.805, 25.34], [4.271, 6.808, 23.811], [1.536, 10.345, 21.322], [0.133, 5.056, 23.532], [9.192, 5.038, 19.884], [1.42, 3.278, 21.193], [1.608, 5.059, 24.918], [4.266, 10.308, 23.818], [5.706, 10.304, 25.346], [2.854, 1.565, 23.336], [9.244, 10.553, 15.945], [1.463, 0.178, 12.893], [9.386, 10.268, 21.655], [3.394, 10.189, 17.383], [0.814, 5.453, 14.433], [9.295, 1.513, 19.619], [4.077, 8.508, 19.628], [7.213, 3.148, 15.339], [7.861, 1.227, 16.221], [5.61, 2.137, 14.992], [9.788, 3.691, 17.841], [8.216, 5.76, 13.303], [4.008, 1.507, 19.594], [2.699, 5.224, 20.824], [7.298, 6.365, 15.059], [6.947, 3.544, 17.122], [2.995, 1.818, 14.743], [3.858, 3.601, 17.368]]}, "run_times": ["melt and quench of 2 cells with the learned potential PET-MAD, 64 runs (162 atoms): 2,031 to 5,428 s each on 4 vCPUs (AMD EPYC, Intel Xeon).", "r²SCAN relaxation, 127 runs (162 atoms): 138 to 1,164 s each on 16 vCPUs (AMD EPYC, Intel Xeon).", "HSE06 single point, 4 runs (162 atoms): 661 to 1,314 s each on 16 vCPUs (AMD EPYC, Intel Xeon)."]}